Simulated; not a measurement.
{"formula": "Y7Pt2Se2", "space_group": "Imm2", "property": "surface energy and work function", "of": {"face": "(1 0 0)", "termination": "Y7Pt2Se2, with Y7Pt2Se2 at 1.96 Å beneath it as cut"}, "method": {"name": "r²SCAN on a slab", "program": "dft", "known_error": "In our r²SCAN tests, work functions were 0.2 eV too low on average and up to 0.7 (37 faces of 16 crystals), and five elements' mean surface energies within 21% of measurement; compounds' are untested."}, "notes": ["The surface stress is rough: in our test on one face of a metal, it went from 0.8 to 1.9 N/m with the mesh and the thickness.", "The slab is bare and stoichiometric. A learned potential (PET-OMat) chose its cut and starting positions, from which r²SCAN relaxed it. A reconstruction may have been missed, and no other thickness was tried.", "The values leave out spin–orbit coupling."], "structure": {"cell": {"a": 3.912, "b": 15.272, "c": 9.432}, "sites": [["Y", "2a", 0, 0, 0], ["Y", "4d", 0, 0.1219, 0.3999], ["Y", "4d", 0, 0.3164, 0.6095], ["Y", "4d", 0, 0.3651, 0.2506], ["Pt", "4d", 0, 0.2398, 0.9083], ["Se", "2a", 0, 0, 0.6476], ["Se", "2b", 0, 0.5, 0.7474]], "relaxed_in": "r²SCAN", "starting_structure": "a calculated one, made by putting other elements into a structure from the Materials Project or the Crystallography Open Database and relaxing it with the learned potential PET-OMat", "slab": {"atoms": 66, "thickness_A": 11.7, "surface_cell": {"a": 9.43, "b": 15.27, "gamma": 90.0}}}, "values": {"surface_energy_J_per_m2": 1.22, "work_function_eV": 3.09, "tensile_surface_stress_averaged_over_directions_N_per_m": 1.5, "outer_atoms_move_out_from_slab_middle_A": {"Pt": -0.24, "Se": {"least": -0.2, "greatest": -0.01}, "Y": {"least": -0.14, "greatest": 0.08}}}, "ground_state": {"method": "r²SCAN", "program": "dft", "energy_above_hull_meV_per_atom": 18, "magnetic_order": "none"}, "notes_on_the_results": {"notes": ["The cut breaks 12.5 Y–Y (3.49 to 3.91 Å), 8.3 Y–Pt (2.86 to 2.93 Å) and 6.9 Y–Se (3.00 to 3.06 Å) bonds per nm², for the two new faces together."]}, "run_times": {"this_property": ["The learned potential PET-OMat, first guess at the structure, which DFT may not use (11 atoms): 6 s on 4 vCPUs (Intel Xeon).", "The learned potential PET-OMat, screening and relaxations of candidate slabs, 3 runs (at most 112 atoms): from 26 s (1 face) to 3.0 min (15 faces) on 16 vCPUs, summing to 4.2 min.", "r²SCAN relaxation in a fixed cell, 4 runs (cell with vacuum): from 80 s (22 atoms, 40 k-points, 6 steps) to 5.9 min (44 atoms, 20 k-points, 8 steps) on 16 vCPUs (Intel Xeon), summing to 13 min.", "r²SCAN single point, 8 runs: from 95 s (11 atoms, 756 k-points) to 3.5 min (22 atoms, 378 k-points) on 16 vCPUs (Intel Xeon), summing to 19 min.", "Together these used 9.8 vCPU-hours.", "These runs were for 4 cuts of its faces together."]}}